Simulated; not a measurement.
{"formula": "ScZrMoO6", "space_group": "P4_2nm", "property": "surface energy and band edges", "of": {"face": "(1 1 0)", "termination": "O, with 2 O at 0.15 Å beneath it as cut"}, "method": {"name": "r²SCAN+U (U = 2.7 eV on Mo) on a slab, with HSE06 for the band edges that are marked so", "program": "dft", "known_error": "Magnets with a gap are untested, and on ten faces of other crystals ionisation energies were on average 0.8 eV too low in r²SCAN and 0.4 eV off in HSE06, and up to 1.7 and 1.1 too low. No slab in those tests had a U."}, "notes": ["The slab was started in the crystal's magnetic order, and no other was tried at the face.", "The band edges are the crystal's own, and leave out the face's states in the gap.", "The moments are sizes, for each element's outermost atoms, however deep those lie. Each is within a sphere whose radius is about 0.4 of its atom's shortest bond, so a change in that bond at the face changes the value by that alone.", "The cut breaks 3.1 Mo–O (1.92 Å), 3.1 Sc–O (2.07 Å) and 3.1 Zr–O (2.07 Å) bonds per nm², for the two new faces together.", "The slab is bare and stoichiometric. A learned potential (PET-OMat) chose its cut and starting positions, from which r²SCAN+U relaxed it, with its middle held. A reconstruction may have been missed.", "The remaining notes are on the crystal's structure and ground state.", "The gap in r²SCAN+U may be too narrow, but a U on Mo or W can also open a gap in a crystal that is really a metal.", "r²SCAN+U can choose the wrong magnetic order, or give one to a crystal that really has none.", "A U can give moments to a compound with one d electron that really has none, as it does the metal SrVO₃, and VO₂, whose ions really pair."], "caution": "Some of these results are doubtful; see the notes after them.", "values": {"surface_energy_J_per_m2": 0.88, "ionisation_energy_eV": 6.36, "electron_affinity_eV": 4.66, "ionisation_energy_hse06_eV": 6.46, "electron_affinity_hse06_eV": 4.39, "gap_at_face_eV": 1.5, "filled_surface_states_above_valence_top_eV": 0.2, "tensile_surface_stress_averaged_over_directions_N_per_m": 0.9, "outer_atoms_move_out_from_slab_middle_A": {"O": -0.18}, "moment_within_spheres_of_topmost_atoms_μB": {"Mo": {"least": 0, "greatest": 0.99}}, "their_moment_within_spheres_in_the_crystal_μB": {"Mo": 0.55}}, "structure": {"cell": {"a": 4.751, "c": 9.599}, "sites": [["Sc", "2a", 0, 0, 0], ["Zr", "2a", 0, 0, 0.3408], ["Mo", "2a", 0, 0, 0.6703], ["O", "4c", 0.1926, 0.1926, 0.8297], ["O", "4c", 0.1921, 0.1921, 0.509], ["O", "4c", 0.2143, 0.2143, 0.1713]], "relaxed_in": "r²SCAN+U (U = 2.7 eV on Mo)", "starting_structure": "a calculated one from the Alexandria database", "slab": {"atoms": 216, "thickness_A": 20.2, "surface_cell": {"a": 9.6, "b": 13.44, "gamma": 90.0}}}, "ground_state": {"method": "r²SCAN+U", "program": "dft", "energy_above_hull_meV_per_atom": 57, "magnetic_order": "antiferromagnetic"}, "notes_on_the_results": {"notes": ["Those differ slightly, which adds to the error of any difference between the runs, and can by itself fail a check.", "In HSE06 the crystal and the slab may have their open shells in different states, so its band edges are less sure.", "The surface stress isn't converged with thickness: a thinner slab gives 1.8 N/m.", "In the slab's middle, the orbitals that have a U started from the crystal's own filling. Near its faces they went on from a thinner slab's, which had started from that too. The free atoms were slightly shaken. Some or all of the outer Mo ions ended in another filling than the crystal's. The outer ions' other fillings weren't searched, and one may lie lower.", "Another cut of this face gives 0.9 J/m²."]}, "run_times": {"this_property": ["The learned potential PET-OMat, first guess at the structure, which DFT may not use (36 atoms): 12 s on 4 vCPUs (AMD EPYC).", "The learned potential PET-OMat, screening and relaxations of candidate slabs, 4 runs: from 79 s (at most 96 atoms, 1 face) to 8.2 min (at most 200 atoms, 9 faces) on 16 vCPUs, summing to 15 min.", "r²SCAN+U relaxation in a fixed cell, 11 runs (spin-polarised): from 72 s (36 atoms, 40 k-points, 6 steps) to 21 min (144 atoms, 4 k-points, cell with vacuum, 8 steps) on 16 vCPUs, summing to 1.8 h.", "r²SCAN+U single point, 17 runs (spin-polarised): from 16 s (36 atoms, 48 k-points) to 11 min (216 atoms, 6 k-points, cell with vacuum) on 16 vCPUs, summing to 58 min.", "r²SCAN+U single point (108 atoms, 48 k-points, spin-polarised, cell with vacuum): 8.9 min on 32 vCPUs (AMD EPYC).", "r²SCAN+U single point with band energies, 4 runs (spin-polarised): from 26 s (36 atoms, 45 k-points, bands at 1 k-point) to 27 min (216 atoms, 6 k-points, bands at 14 k-points, cell with vacuum) on 16 vCPUs (Intel Xeon), summing to 60 min.", "HSE06 single point with band energies, 2 runs (36 atoms, 45 k-points, bands at 6 k-points, spin-polarised): 3.0 to 4.0 min each on 32 vCPUs (Intel Xeon).", "PBEsol+U single point, 2 runs (36 atoms, 12 k-points, spin-polarised): 19 to 43 s each on 4 vCPUs (AMD EPYC).", "PBEsol+U search for the lowest filling of the orbitals (36 atoms, 12 k-points, spin-polarised, light settings): 2.3 min on 4 vCPUs (AMD EPYC).", "HSE06 single point, 2 runs (144 atoms, 2 k-points, spin-polarised, cell with vacuum): 3.8 to 4.9 h each on 32 vCPUs (Intel Xeon).", "HSE06 single point, unfinished (72 atoms, 6 k-points, spin-polarised, cell with vacuum): 20 h on 16 vCPUs (Intel Xeon).", "r²SCAN+U single point (108 atoms, 10 k-points, spin-polarised, cell with vacuum): 70 min on 16 vCPUs (Intel Xeon).", "r²SCAN+U single point (108 atoms, 48 k-points, spin-polarised, cell with vacuum): 81 min on 32 vCPUs (Intel Xeon).", "Together these used 732 vCPU-hours.", "These runs were for 5 cuts of its faces together."]}}